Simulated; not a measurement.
{"series": "Adsorption of the compounds MH4 on bare α-Al₂O₃(0001), beyond DFT", "what_changes": "the central atom M", "about": "These values are gathered from the members' own records, and the series may have further members that aren't given here. A pair of members is compared in the methods that have both. The methods disagree on it if two put it in opposite orders, each by more than any stated margin, and it's otherwise too close to tell if one is within that margin. Signs are counted likewise. A percentage is null where the mean size is within the margin. Agreement between methods doesn't show that they're right.", "quantities": [{"quantity": "adsorption energy, in eV", "methods_and_checks": ["Plane-wave PAW DFT, with one adsorbate in a periodic slab's cell. A learned potential proposed the poses, r²SCAN+rVV10 relaxed the best, and the other functionals took its lowest structure, which they relaxed again on metals and left as it was elsewhere, so another form may be lower in them. Each value is for the lowest structure found in which the adsorbate stays whole, counted from the clean slab and the free adsorbate, and is negative for binding. A member that reacted in every start, or in effect in its lowest structure, is missing. Reactions weren't searched for and no barrier was calculated, so a member with no remark on a lower product may be only metastable too. Members can also differ in their cell, as each one's coverage shows, and unlike surfaces in their slab's thickness and in how fully they're ended. The methods beyond DFT are single points on r²SCAN+rVV10's structures. The RPA takes the whole slab and PBEsol's orbitals, and rSE adds renormalised single excitations. A CCSD(T)-corrected value is RPA+rSE's on the slab, or failing that r²SCAN+rVV10's, plus CCSD(T)'s difference from it on a capped cluster."], "members": [{"member": "CH4", "note": "0.7 per nm²; C partly bonded to the surface's Al at 2.38 Å; in RPA+rSE its class passed our check against measurements", "RPA+rSE": -0.3, "RPA": -0.22, "r²SCAN+rVV10": -0.38, "rev-vdW-DF2": -0.29, "RPBE-D3": -0.26, "HSE06-D3": -0.4, "ωB97M-V": -0.37}, {"member": "SiH4", "note": "0.7 per nm²; H partly bonded to the surface's Al at 1.88 Å; the search also met a lower product of a reaction, at -1.11 eV in r²SCAN+rVV10; in r²SCAN+rVV10 its class is unchecked against measurements; in RPA+rSE its class is unchecked against measurements", "RPA+rSE": -0.52, "RPA": -0.38, "r²SCAN+rVV10": -0.54, "rev-vdW-DF2": -0.48, "RPBE-D3": -0.49, "HSE06-D3": -0.64, "ωB97M-V": -0.53}], "agreement": {"margin": 0.05, "all methods": {"on_each_member's_sign": {"agree": 2, "disagree": 0}, "on_each_pair's_order": {"agree": 1, "disagree": 0}}, "RPA against RPA+rSE": {"on_each_member's_sign": {"agree": 2, "disagree": 0}, "on_each_pair's_order": {"agree": 1, "disagree": 0}, "mean_difference": 0.11, "mean_absolute_difference_as_percent_of_the_mean_size": 26.8, "mean_absolute_difference_in_changes_between_members_as_percent_of_their_mean_size": 27.3}, "r²SCAN+rVV10 against RPA+rSE": {"on_each_member's_sign": {"agree": 2, "disagree": 0}, "on_each_pair's_order": {"agree": 1, "disagree": 0}, "mean_difference": -0.05, "mean_absolute_difference_as_percent_of_the_mean_size": 12.2, "mean_absolute_difference_in_changes_between_members_as_percent_of_their_mean_size": 27.3}, "rev-vdW-DF2 against RPA+rSE": {"on_each_member's_sign": {"agree": 2, "disagree": 0}, "on_each_pair's_order": {"agree": 1, "disagree": 0}, "mean_difference": 0.025, "mean_absolute_difference_as_percent_of_the_mean_size": 6.1, "mean_absolute_difference_in_changes_between_members_as_percent_of_their_mean_size": 13.6}, "RPBE-D3 against RPA+rSE": {"on_each_member's_sign": {"agree": 2, "disagree": 0}, "on_each_pair's_order": {"agree": 1, "disagree": 0}, "mean_difference": 0.035, "mean_absolute_difference_as_percent_of_the_mean_size": 8.5, "mean_absolute_difference_in_changes_between_members_as_percent_of_their_mean_size": 4.5}, "HSE06-D3 against RPA+rSE": {"on_each_member's_sign": {"agree": 2, "disagree": 0}, "on_each_pair's_order": {"agree": 1, "disagree": 0}, "mean_difference": -0.11, "mean_absolute_difference_as_percent_of_the_mean_size": 26.8, "mean_absolute_difference_in_changes_between_members_as_percent_of_their_mean_size": 9.1}, "ωB97M-V against RPA+rSE": {"on_each_member's_sign": {"agree": 2, "disagree": 0}, "on_each_pair's_order": {"agree": 1, "disagree": 0}, "mean_difference": -0.04, "mean_absolute_difference_as_percent_of_the_mean_size": 9.8, "mean_absolute_difference_in_changes_between_members_as_percent_of_their_mean_size": 27.3}}}]}